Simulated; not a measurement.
{"formula": "ScIn2", "space_group": "Cmmm", "property": "Bader charges", "method": {"name": "r²SCAN, with Bader's analysis of the density", "program": "our DFT code", "known_error": "In our tests on over 100 crystals, our DFT code's and VASP's mean charges of an element differed by 0.01 e in the median, and by about 0.3 e at most, in perchlorates, where our DFT code's match a calculation with all the electrons."}, "notes": ["Sites are numbered by element in the order of the structure's list, and are given only where an element's atoms differ by 0.05 e or more.", "A Bader charge is not an oxidation state: in a salt it's usually smaller, and in an alloy it also counts how the atoms share the space.", "Our own script averages the atoms' charges, and gives any maximum of the density on a bond between two like atoms of a non-metal or metalloid to those atoms.", "Electrons between the atoms, as in an electride, count as an atom's unless the density has a maximum there."], "caution": "The crystal's structure or ground state is in some doubt; see the notes after the results.", "structure": {"cell": {"a": 4.44, "b": 13.654, "c": 4.467}, "sites": [["Sc", "4i", 0, 0.3437, 0], ["In", "2a", 0, 0, 0], ["In", "2c", 0.5, 0, 0.5], ["In", "4j", 0, 0.1763, 0.5]], "relaxed_in": "r²SCAN", "starting_structure": "a calculated one from the Materials Project"}, "values": {"mean_charges_e": {"Sc": 1.35, "In": -0.68}, "charges_of_unlike_sites_e": {"In1": -0.48, "In2": -0.54, "In3": -0.84}, "mean_basin_volumes_Å3": {"Sc": 13.4, "In": 27.2}}, "ground_state": {"method": "r²SCAN", "program": "our DFT code", "energy_above_hull_meV_per_atom": 0, "magnetic_order": "none"}, "notes_on_the_results": {"notes": ["The remaining notes are on the crystal's structure and ground state.", "Learned potentials relaxed some other structures of this formula and put them higher, and DFT didn't calculate them, so one may still be lower."]}, "run_times": {"this_property": ["Our DFT code, r²SCAN single point with Bader charges (6 atoms, 648 k-points): 17 s on 4 vCPUs (AMD EPYC)."]}}